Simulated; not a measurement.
{"step": "Ir(cyclo[CCHCHCHCH])(CH2CHCHCH2)* → Ir(CH2CHCHCH2)* + cyclo[CCHCHCHCH]*", "face": "Ir(211)", "about": "Part of a network of reactions for the thermal atomic layer deposition of Ir on itself. The slab was cut from the crystal at rev-vdW-DF2's lattice (a = 3.859 Å), and is 8.5 Å thick, with its lowest 50% of atoms held. It has (111) terraces three atoms wide, between (100) steps. In rev-vdW-DF2's tests of this slab with Cl, CO and an adatom, a finer k-mesh than the energies' moved an energy of adsorption by up to 0.008 eV (0.4%), a wider cell (where the site was the same) by 0.009 eV (0.5%), and more held layers by 0.02 eV (1.2%), where the percentages are of those energies' mean size.", "method": "Plane-wave PAW DFT in our DFT code. rev-vdW-DF2 made the structures and vibrations, from starts that learned potentials proposed, and r²SCAN+rVV10, optB88-vdW and RPBE are single points on those structures. optB88-vdW is close kin to rev-vdW-DF2, so their agreement shows little, and RPBE has no dispersion, so it binds large fragments too weakly. A star marks what is adsorbed. Each fragment is alone in its cell on a clean face, where a film that grows is crowded and rough. Energies are electronic, with no zero-point energy unless they say so. The slab is Ir120, with its lowest 60 atoms held, in a cell of 1.82 nm² by 25 Å, with a dipole correction. Its k-mesh is 2×2 shifted for structures and 2×2 shifted for energies, which are extrapolated from a Gaussian smearing of 0.2 eV. Each energy had a search for lower electronic states. rev-vdW-DF2's also tested for a magnet, and the other methods have spin only where it found one. Wavenumbers are with the slab held still, so by the reduced mass the stretch of a bond to one of its atoms is too low, by up to about half where that atom is much the lighter. Reactants and products are each at their lowest found, and apart, from runs that aren't among those timed here. Atoms count as bonded within 1.22 times the sum of their covalent radii plus 0.1 Å, and hollows of different stacking aren't told apart.", "search": "The learned potential PET-MAD began 32 scans, and refined the lowest, which it also tried at 24 other places. Another learned potential climbed from 32 copies of the lowest tops. DFT tried 2 of the lowest paths, and a lower one may exist. Moves between sites and conformers are taken to be faster than the step. One calculator jumped between all these structures, which is the likely cause of any warning on its trajectory's energy.", "known_errors": ["Against 15 barriers of small molecules on Ru, Rh, Ir and NiAl, derived from measurements (three are those of functionals that match molecular beams, one of them RPBE), the mean absolute error was 0.41 eV (46% of the mean size) in rev-vdW-DF2, 0.50 (55%) in r²SCAN+rVV10, 0.35 (39%) in optB88-vdW and 0.16 (18%) in RPBE. On average rev-vdW-DF2 put the 7 from the gas 0.56 eV (77%) too low, the 5 splittings on the surface 0.29 eV (31%) too low and the 3 recombinations 0.28 eV (22%) too high. In rev-vdW-DF2, 29 differences between them of over 0.2 eV (0.87 on average) were 58% off, and 86% had the right sign. So rev-vdW-DF2 missed our pass mark (0.2 eV and 25%, with differences under 50% off and 85% right in sign). RPBE met it. Trends between faces are barely tested. No measured case had a halogen, a precursor or a large ligand, or was on Mo or a silicide.", "In all 26 whole reactions that were checked against tabulated enthalpies (of metal halides, carbonyls and RuO₄), all four methods put the way from the gaseous precursor to the film too far uphill, by a mean 1.6 to 1.9 eV a molecule (47% to 57% of the mean size). Their spread doesn't show this error, and how it's shared among the steps is unknown.", "A random 162 steps were searched again on PET-MAD alone, about three times as hard and from another seed. In rev-vdW-DF2 its top was over 0.1 eV lower (about 14% of a typical barrier) in 24, and that much higher in 11. Only 10 of the lower ones were converged saddles that lead to the products, and those were at most 0.5 eV lower.", "As a test of the program alone, VASP made r²SCAN+rVV10 single points on the same structures for 1099 steps of smaller fragments without spin. Its barriers differed from our DFT code's by a mean 0.004 eV (0.6% of their mean size), and by at most 0.03."], "outcome": "The top is a saddle that was converged on DFT's forces, with a negative curvature along its mode. DFT relaxations from its two sides gave the structures before and after it. Those could stop at 0.05 eV/Å, so either may be a shelf and no true minimum.", "top_above_the_reactants_eV": {"r²SCAN+rVV10": 1.59, "optB88-vdW": 1.29, "RPBE": 1.21}, "reaction_energy_eV": {"rev-vdW-DF2": 0.13, "r²SCAN+rVV10": 0.0, "optB88-vdW": 0.2, "RPBE": 0.37, "range": "0.37 eV, 211% of their mean size (0.20 eV without RPBE)", "signs": "too near zero to tell"}, "rates": {"about": "By transition-state theory, at kT/h over the highest in free energy of the top and the two sides, with no tunnelling, diffusion or count of equivalent paths. Where two fragments meet, a constant is per site, and is to be multiplied by both coverages. The adsorbate's atoms vibrate harmonically on a rigid slab, with imaginary modes and those under 50 cm⁻¹ raised to that, which understates the entropy of what is loosely bound.", "°C": [200, 300, 400], "forward": {"rev-vdW-DF2_zero_point_change_to_the_top_eV": -0.02, "rev-vdW-DF2_prefactor_over_the_top_at_300_°C_per_s": "2.7e+13", "log10_rate_constant_per_s": {"rev-vdW-DF2": [-1.8, 0.9, 2.8], "r²SCAN+rVV10": [-3.3, -0.4, 1.7], "optB88-vdW": [-0.2, 2.3, 4.0], "RPBE": [0.7, 3.0, 4.6], "range": [4.0, 3.4, 2.9], "range_without_RPBE": [3.1, 2.7, 2.3]}}, "backward": {"rev-vdW-DF2_zero_point_change_to_the_top_eV": 0.01, "rev-vdW-DF2_prefactor_over_the_top_at_300_°C_per_s": "1.9e+13", "log10_rate_constant_per_s": {"rev-vdW-DF2": [-0.9, 1.6, 3.4], "r²SCAN+rVV10": [-3.8, -0.7, 1.4], "optB88-vdW": [1.6, 3.6, 5.1], "RPBE": [4.3, 5.9, 7.0], "range": [8.1, 6.6, 5.6], "range_without_RPBE": [5.4, 4.3, 3.7]}}}, "in_rev-vdW-DF2": {"apart": {"Ir(cyclo[CCHCHCHCH])(CH2CHCHCH2)*": "Ir to 5 Ir; C to 1 Ir (×8)", "Ir(CH2CHCHCH2)*": "Ir to 5 Ir; C to 1 Ir (×3)", "cyclo[CCHCHCHCH]*": "C to 1 Ir (×5)"}, "along_the_path": {"before": {"eV_against_the_top_on_the_structures_mesh": -1.07, "parting_Ir1–C12_Å": 2.06, "bonded": "Ir to 5 Ir; C to 1 Ir (×7)"}, "top": {"eV_against_the_top_on_the_structures_mesh": 0.0, "parting_Ir1–C12_Å": 2.94, "bonded": "Ir to 5 Ir; C to 1 Ir (×5)"}, "after": {"eV_against_the_top_on_the_structures_mesh": -0.71, "parting_Ir1–C12_Å": 3.45, "bonded": "Ir to 5 Ir; C to 1 Ir (×6); C to 2 Ir"}}, "at_the_top": {"bonds_to_the_slab_Å": {"Ir1–Ir(s)": [2.57, 2.61, 2.68, 2.72, 2.73], "C7–Ir(s)": [2.18], "C9–Ir(s)": [2.12], "C12–Ir(s)": [1.98], "C17–Ir(s)": [2.36], "C19–Ir(s)": [2.13]}, "own_bonds_Å": {"Ir1–C2": 2.13, "Ir1–C5": 2.17, "C2–C5": 1.43, "C5–C7": 1.48, "C7–C9": 1.49, "C12–C13": 1.45, "C13–C15": 1.39, "C15–C17": 1.45, "C12–C19": 1.48}, "bader_charge_e": -0.22, "bader_charges_e": {"Ir1": 0.16, "C2": -0.11, "C5": -0.09, "C7": -0.08, "C9": -0.13, "C12": -0.2, "C13": -0.03, "C15": -0.01, "C17": -0.09, "C19": -0.12}, "work_function_eV": {"clean": 5.53, "with_it": 4.76}, "d_band_centre_of_the_bonded_atoms_when_clean_eV": -2.06, "largest_move_of_a_slab_atom_Å": 0.17, "wavenumbers_cm-1": "91i 62 83 89 103 119 129 139 164 173 245 264 386 392 419 466 515 536 544 586 628 709 734 773 798 815 820 835 848 877 885 925 956 973 1001 1007 1021 1047 1093 1115 1124 1200 1235 1286 1311 1347 1354 1380 1404 1442 2925 2975 2998 3014 3024 3075 3077 3106 3117 3133", "structure_Å": "Ir1 0.00 0.00 0.81; C2 0.42 1.37 2.39; H3 0.60 2.37 2.00; H4 1.21 0.99 3.05; C5 -0.92 0.89 2.57; H6 -1.08 0.08 3.29; C7 -2.15 1.59 2.13; H8 -3.05 1.18 2.60; C9 -2.20 3.07 1.95; H10 -2.95 3.55 2.61; H11 -1.23 3.57 2.04; C12 -1.16 -2.52 1.78; C13 -2.12 -2.89 2.80; H14 -2.99 -2.29 3.09; C15 -1.91 -4.22 3.10; H16 -2.57 -4.84 3.71; C17 -0.73 -4.71 2.42; H18 -0.20 -5.62 2.68; C19 -0.17 -3.60 1.69; H20 0.89 -3.46 1.45; Ir(s) -0.14 1.34 -1.38; Ir(s) 0.41 -1.39 -1.36; Ir(s) 2.27 0.41 -0.63; Ir(s) -2.44 0.87 0.09; Ir(s) -1.89 -1.82 0.08; Ir(s) -3.00 3.50 0.05; Ir(s) -1.23 -4.55 0.11"}}, "notes": ["Whatever has over nine atoms other than H is in a wider cell than the rest. Each energy is taken against its own cell's clean slab."], "doubts": ["Some of these results are doubtful; see the notes after them."], "notes_on_the_results": {"doubts": ["Ir(cyclo[CCHCHCHCH])(CH2CHCHCH2)* has a ring that lies on the slab, and holds its Ir by only one carbon, so it's well on the way to splitting."]}, "run_times": ["a search for a fragment's poses with the learned potential PET-MAD (140 atoms): 2,108 s on 16 vCPUs (AMD EPYC).", "a search for a step's saddles with the learned potential PET-MAD (140 atoms): 2,344 s on 16 vCPUs (AMD EPYC).", "rev-vdW-DF2 search for a saddle and its ends in our DFT code, with the learned potential PET-MAD choosing the steps (140 atoms): 2,887 s on 16 vCPUs (Intel Xeon).", "rev-vdW-DF2 relaxation of a slab in our DFT code (120 atoms): 117 s on 16 vCPUs (AMD EPYC).", "rev-vdW-DF2 single point on a slab in our DFT code, with a search for lower electronic states, 3 runs (120 to 140 atoms): 74 to 692 s each on 16 vCPUs (AMD EPYC).", "r²SCAN+rVV10 single point on a slab in our DFT code, with a search for lower electronic states, 2 runs (120 to 140 atoms): 294 to 371 s each on 16 vCPUs (AMD EPYC).", "optB88-vdW single point on a slab in our DFT code, with a search for lower electronic states, 2 runs (120 to 140 atoms): 106 to 159 s each on 16 vCPUs (AMD EPYC).", "RPBE single point on a slab in our DFT code, with a search for lower electronic states, 2 runs (120 to 140 atoms): 81 to 136 s each on 16 vCPUs (AMD EPYC, Intel Xeon).", "searches for saddles and their ends with a learned potential, and not DFT (140 atoms): 54 s on one shared H100.", "rev-vdW-DF2 force constants of an adsorbate by finite differences in our DFT code, 4 runs (140 atoms): 1,143 to 7,114 s each on 16 vCPUs (AMD EPYC, Intel Xeon)."]}